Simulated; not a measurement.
{"formula": "Rb3Al2(PO4)3", "space_group": "Cmc2_1", "property": "electric field gradients and quadrupole couplings", "method": {"name": "r²SCAN", "program": "dft", "known_error": "In our tests on 74 crystals, 83 quadrupole couplings of various elements lay typically 10% from the measured ones, and within 25% four times in five, though small ones can be far off."}, "notes": ["The gradients are for atoms at rest. Vzz is the tensor's principal value of largest size. A coupling is the size of eQVzz/h, for the isotope's tabulated quadrupole moment Q (Stone, IAEA, INDC(NDS)-0833, 2021). A site's number counts its element's sites in the structure's order.", "The remaining notes are on the crystal's structure and ground state.", "A real form can lie above another if it is made at high pressure or temperature. DFT can also misrank two forms, as r²SCAN puts rutile above anatase, and hcp Co above bcc.", "The gap in r²SCAN is typically 20 to 30% too narrow, by our tests."], "caution": "The crystal's structure or ground state is in some doubt; see the notes after the results.", "structure": {"cell": {"a": 17.154, "b": 8.56, "c": 8.904}, "sites": [["Rb", "4a", 0, 0.1457, 0], ["Rb", "8b", 0.1137, 0.4482, 0.307], ["Al", "8b", 0.1675, 0.1565, 0.6539], ["P", "4a", 0, 0.2704, 0.5912], ["P", "8b", 0.2053, 0.1687, 0.9912], ["O", "4a", 0, 0.1938, 0.4387], ["O", "4a", 0, 0.4468, 0.5887], ["O", "8b", 0.0713, 0.2108, 0.6893], ["O", "8b", 0.1541, 0.3068, 0.0186], ["O", "8b", 0.1688, 0.0195, 0.059], ["O", "8b", 0.2111, 0.3115, 0.5561], ["O", "8b", 0.2181, 0.1332, 0.8221]], "relaxed_in": "r²SCAN", "starting_structure": "a measured one from the Crystallography Open Database"}, "values": {"sites": {"Rb1": {"Vzz_1e21_V_per_m2": 3.95, "asymmetry": 0.55, "isotope": "87Rb", "quadrupole_coupling_size_MHz": 12.8, "highest_NQR_line_MHz": 6.69}, "Rb2": {"Vzz_1e21_V_per_m2": -4.6, "asymmetry": 0.74, "isotope": "87Rb", "quadrupole_coupling_size_MHz": 14.9, "highest_NQR_line_MHz": 8.07}, "Al": {"Vzz_1e21_V_per_m2": 0.38, "asymmetry": 0.34, "Vzz_axis": "at 70° to its shortest bond (to O)", "isotope": "27Al", "quadrupole_coupling_size_MHz": 1.34, "highest_NQR_line_MHz": 0.394}, "P1": {"Vzz_1e21_V_per_m2": -5.22, "asymmetry": 0.58}, "P2": {"Vzz_1e21_V_per_m2": -3.81, "asymmetry": 0.16}, "O1": {"Vzz_1e21_V_per_m2": 7.64, "asymmetry": 0.17, "isotope": "17O", "quadrupole_coupling_size_MHz": 4.73, "highest_NQR_line_MHz": 1.41}, "O2": {"Vzz_1e21_V_per_m2": 7.83, "asymmetry": 0.03, "isotope": "17O", "quadrupole_coupling_size_MHz": 4.85, "highest_NQR_line_MHz": 1.45}, "O3": {"Vzz_1e21_V_per_m2": 9.76, "asymmetry": 0.23, "isotope": "17O", "quadrupole_coupling_size_MHz": 6.04, "highest_NQR_line_MHz": 1.79}, "O4": {"Vzz_1e21_V_per_m2": 7.5, "asymmetry": 0.09, "isotope": "17O", "quadrupole_coupling_size_MHz": 4.64, "highest_NQR_line_MHz": 1.39}, "O5": {"Vzz_1e21_V_per_m2": 10.6, "asymmetry": 0.12, "isotope": "17O", "quadrupole_coupling_size_MHz": 6.53, "highest_NQR_line_MHz": 1.95}, "O6": {"Vzz_1e21_V_per_m2": 9.72, "asymmetry": 0.18, "isotope": "17O", "quadrupole_coupling_size_MHz": 6.02, "highest_NQR_line_MHz": 1.79}, "O7": {"Vzz_1e21_V_per_m2": 9.88, "asymmetry": 0.25, "isotope": "17O", "quadrupole_coupling_size_MHz": 6.11, "highest_NQR_line_MHz": 1.81}}}, "ground_state": {"method": "r²SCAN", "program": "dft", "energy_above_hull_meV_per_atom": 6, "magnetic_order": "none"}, "notes_on_the_results": {"notes": ["By Löwdin's projections, Al's p orbital along the axis of Vzz holds 0.37 electrons, and the two across it 0.39 each on average. These counts move charge from anions to cations, so they compare only between sites with like neighbours, and to about 0.03 electron. In our tests an imbalance of under 0.2 electron followed the gradient poorly.", "The remaining notes are on the crystal's structure and ground state.", "The crystal lies 6 meV per atom above another structure of this formula, one built by analogy with a form of Tl₃Al₂P₃O₁₂, in space group Pnma."]}, "run_times": {"this_property": ["r²SCAN single point with electric field gradients (40 atoms, 72 k-points): 21 s on 16 vCPUs (AMD EPYC).", "r²SCAN single point (40 atoms, 72 k-points): 39 s on 16 vCPUs (AMD EPYC).", "Together these used 16 vCPU-minutes."]}}